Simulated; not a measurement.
{"formula": "K3SrPu2O9", "space_group": "Cm", "property": "effective masses", "method": {"name": "r²SCAN without spin–orbit coupling or phonons, as the bare bands' conductivity masses, averaged over each edge's carriers at 300 K", "program": "The DFT code and BoltzTraP2 26.3.1"}, "notes": ["A carrier's mass is the harmonic mean over directions.", "The distance to the next band is the least at one k-point, among the states within 0.1 eV of the edge.", "A density-of-states mass is that of one band with both spins which would hold as many carriers.", "The moments are held in their order, which a real crystal may have lost at 300 K. Another order, even of nearly the same energy, can halve or double a heavy mass.", "Values are capped at 50 mₑ. A heavier mass is only rough, and the interpolation's noise can make it far too light.", "In reality an actinide's 5f bands are much changed by spin–orbit coupling and by correlation, which are left out, so the figures for any edge that is made of them are only a rough guide.", "Coordinates of k are in the reciprocal axes of the conventional cell.", "The remaining notes are on the crystal's structure and ground state.", "A partly filled 5f shell has several states in r²SCAN, and a calculation can end in one that is up to 0.1 eV per atom above the lowest, with another gap and another ranking of the magnetic orders. An order of the 5f electrons can distort a crystal far more here than it really does: in our tests it strained a cubic one by 3.5%.", "r²SCAN puts the filled 5f levels of plutonium too high and the empty ones too low, so the real gap may be much wider than r²SCAN's, as it was by 1.5 to 2 eV in our tests of three dioxides.", "With spin–orbit coupling a gap in r²SCAN is usually too narrow, so it needn't be nearer the real one than the gap without.", "r²SCAN can choose the wrong magnetic order, or give one to a crystal that really has none."], "caution": "Some of these results are doubtful; see the notes after them.", "structure": {"cell": {"a": 10.622, "b": 6.103, "c": 7.528, "beta": 90.05}, "sites": [["K", "2a", 0, 0, 0], ["K", "2a", 0.331, 0, 0.6551], ["K", "2a", 0.664, 0, 0.3221], ["Sr", "2a", 0.3327, 0, 0.1594], ["Pu", "2a", 0.0005, 0, 0.5003], ["Pu", "2a", 0.665, 0, 0.8155], ["O", "2a", 0.1636, 0, 0.3666], ["O", "2a", 0.5294, 0, 0.9819], ["O", "2a", 0.8049, 0, 0.643], ["O", "4b", 0.0692, 0.2507, 0.6715], ["O", "4b", 0.2511, 0.2734, 0.9542], ["O", "4b", 0.4346, 0.2735, 0.3451]], "relaxed_in": "r²SCAN", "starting_structure": "a calculated one from the Alexandria database"}, "values": {"electron_mass_mₑ": 5.8, "electron_masses_by_direction_mₑ": {"along b": 3.1, "along a": 5.5, "along c": "over 50"}, "electron_density_of_states_mass_mₑ": 3.7, "effective_density_of_conduction_states_at_300_K_per_cm3": 1.8e+20, "conduction_bottom_at": "Γ", "distance_to_the_next_conduction_band_of_its_spin_eV": 0.21, "distance_to_the_conduction_bottom_of_the_other_spin_eV": 0.17, "hole_mass_mₑ": 16, "hole_masses_by_direction_mₑ": {"along b": 5.9, "along c": "over 50", "along a": "over 50"}, "hole_density_of_states_mass_mₑ": 10, "effective_density_of_valence_states_at_300_K_per_cm3": 8.4e+20, "valence_top_at": "zone-boundary point k = (0.5, 0.5, 0)", "distance_to_the_next_valence_band_of_its_spin_eV": 0.83, "distance_to_the_valence_top_of_the_other_spin_eV": 1.14}, "ground_state": {"method": "r²SCAN", "program": "dft", "energy_above_hull_meV_per_atom": 40, "magnetic_order": "ferrimagnetic", "kind_of_order_is_decided_in_this_method": false}, "notes_on_the_results": {"notes": ["Electrons, whose edge lies at Γ: 3.13 mₑ along b, 5.47 along a and 83 along c, with a harmonic mean of 5.84. Their density-of-states mass, that of one band with both spins which would hold as many carriers as all their valleys do, is 3.74 mₑ. At the edge's own wavevector, the next band of its spin lies 0.44 eV higher. Among the states within 0.1 eV of the edge, that vertical distance falls to about 0.21 eV. The other spin's edge lies about 0.17 eV higher.", "Holes, whose edge lies at the zone-boundary point k = (0.5, 0.5, 0): 5.92 mₑ along b, 85 along c and 280 along a, with a harmonic mean of 16.3. Their density-of-states mass, that of one band with both spins which would hold as many carriers as all their valleys do, is 10.4 mₑ. At the edge's own wavevector, the next band of its spin lies 0.97 eV lower. Among the states within 0.1 eV of the edge, that vertical distance falls to about 0.83 eV. The other spin's edge lies about 1.14 eV lower.", "HSE06 puts the conduction bottom at zone-boundary point k = (1, 0, −0.5), so the electrons' masses may differ from these.", "The gap of these bands, 0.62 eV, is well under HSE06's, 2.42, so their edges may be other states than the real ones, or have other shapes.", "The remaining notes are on the crystal's structure and ground state.", "The crystal's relaxation began in space group P-3m1 with 15 atoms in the primitive cell, and didn't keep that symmetry.", "The ground state's moments on plutonium are the spins alone, without the orbital moments that spin–orbit coupling brings. The real moments on plutonium, and their order, may be quite different, or they may vanish.", "The magnetic order is undecided, since the lowest states are too close to rank with confidence."], "on_the_method": {"known_error": "We have no test on magnets or on bands as narrow as its electrons' and holes', whose masses depend strongly on the functional, and whose real carriers often hop as small polarons."}}, "run_times": {"this_property": ["r²SCAN single point with band energies, 4 runs (15 atoms, 144 k-points, spin-polarised): from 1.8 min (bands at 69 k-points) to 3.0 min (bands at 320 k-points) on 16 vCPUs (Intel Xeon), summing to 9.0 min.", "BoltzTraP2, band interpolation and Boltzmann transport (15 atoms, 7 bands, 328 irreducible k-points): 4 s on 4 vCPUs (Intel Xeon).", "Together these used 2.4 vCPU-hours."]}}